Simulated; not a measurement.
{"formula": "ScNiPtZn", "space_group": "I-4m2", "property": "plasma frequency and Fermi velocity", "method": {"name": "r²SCAN", "program": "The DFT code and BoltzTraP2 26.3.1", "known_error": "In our tests on 28 metals, its plasma frequencies missed the measured ones by 13% in the median and were mostly too high, most of all in the magnets Fe and FeSn, at 1.7 and 2.6 times the measured."}, "notes": ["BoltzTraP2 interpolated the bands from 301 irreducible k-points. The sums over the Fermi surface are at 300 K, without spin–orbit coupling. The plasma frequency is Drude's, unscreened. All electrons are taken to have one mean free path λ, which isn't calculated. Correlations that make electrons heavier are left out."], "structure": {"cell": {"a": 4.012, "c": 7.256}, "sites": [["Sc", "2a", 0, 0, 0], ["Ni", "2c", 0, 0.5, 0.25], ["Pt", "2d", 0, 0.5, 0.75], ["Zn", "2b", 0, 0, 0.5]], "relaxed_in": "r²SCAN", "starting_structure": "a calculated one from the Alexandria database"}, "values": {"plasma_frequency_eV": 5.07, "rms_fermi_velocity_1e5_m_per_s": 6.65, "resistivity_times_mean_free_path_1e-16_ohm_m2": 13.0, "lowest_plasma_frequency_eV": 3.54, "highest_plasma_frequency_eV": 7.23, "resistivity_times_mean_free_path_along_best_axis_1e-16_ohm_m2": 6.22, "resistivity_times_mean_free_path_along_worst_axis_1e-16_ohm_m2": 28.4}, "ground_state": {"method": "r²SCAN", "program": "dft", "energy_above_hull_meV_per_atom": 52, "magnetic_order": "none"}, "notes_on_the_results": {"notes": ["The plasma frequency is 3.54 eV in the ab plane and 7.23 along c, with a root mean square of 5.07. On their own k-mesh, these sums have 0.33 states per eV and atom at the Fermi level.", "The resistivity times λ is 28.4 × 10⁻¹⁶ Ω m² in the ab plane and 6.22 along c, with a harmonic mean of 13.0."]}, "run_times": {"this_property": ["r²SCAN single point with band energies, 3 runs (4 atoms, 800 k-points): from 14 s (bands at 163 k-points) to 20 s (bands at 320 k-points) on 4 vCPUs (AMD EPYC), summing to 53 s.", "BoltzTraP2, band interpolation and Boltzmann transport, 2 runs (4 atoms, 4 bands): 11 s (163 irreducible k-points) and 11 s (301 irreducible k-points) on 4 vCPUs (AMD EPYC).", "Together these used 5.0 vCPU-minutes."]}}